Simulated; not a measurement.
{"formula": "La2MgPt3Al4", "space_group": "P-4m2", "property": "relaxed structure and formation energy", "method": {"name": "r²SCAN", "program": "dft", "known_error": "On alloys and other crystals with few anions or none in our tests, it missed measured formation enthalpies by 0.05 eV per atom and volumes by 1.5% on average. Its competing phases and elements may have used any of our builds. Put on one zero, their energies agreed within 0.13 meV per atom in nine of ten, but about one magnetic run in fifty ended in another state."}, "notes": ["A learned potential took the relaxation's first steps, and DFT finished it. No distortion of lower symmetry was looked for, except any that an order of spins or orbitals brings, so the crystal may be unstable against one.", "The values with spin–orbit coupling rest on a further run, with no atom moved. All the others leave it out.", "The hull is built from a list of measured and predicted phases of these elements, in the same method. Most of those were relaxed by a learned potential and then loosely by DFT, which in a few left the potential's cell as it was.", "In our tests the cohesive energies of 22 transition metals missed by 0.4 eV per atom on average, and a compound carries its elements' errors in proportion.", "The states at the Fermi level are averaged over about 0.1 eV.", "A label such as Pt1 counts that element's sites, in the structure's order.", "The formation energy is relative to double hcp La, hcp Mg, fcc Pt and fcc Al.", "Our list of phases has no other structure of this formula, so none was compared."], "values": {"formation_energy_eV_per_atom": -0.984, "energy_above_hull_meV_per_atom": 54, "cohesive_energy_eV_per_atom": 5.08, "band_gap_eV": 0.0, "states_at_fermi_level_per_eV_per_atom": 0.62, "unenhanced_sommerfeld_coefficient_mJ_per_K2_per_mol_of_atoms": 1.46, "density_g_per_cm3": 8.16, "volume_Å3_per_atom": 20.25, "magnetic_order": "none", "formation_energy_with_spin_orbit_eV_per_atom": -0.978, "band_gap_with_spin_orbit_eV": 0.0, "states_at_fermi_level_with_spin_orbit_per_eV_per_atom": 0.59, "dimensions_of_bonding": 3, "is_polar": false, "nearest_neighbours_Å": {"Pt–Al": 2.5, "Mg–Al": 2.66, "La–Pt": 3.3}, "neighbours": {"La": "6 Pt (4 at 3.30 and 2 at 3.56 Å), 8 Al (4 at 3.30 and 4 at 3.38 Å) and 2 Mg at 3.56 Å", "Mg": "4 Al at 2.66 Å, 4 Pt at 3.05 Å and 4 La at 3.56 Å [distorted cuboctahedron]", "Pt1": "4 Al at 2.66 Å, 4 Mg at 3.05 Å and 4 La at 3.56 Å [distorted cuboctahedron]", "Pt2": "5 Al (1 at 2.50 and 4 at 2.56 Å) and 4 La at 3.30 Å", "Al1 and Al2": "4 Pt at 2.56 Å, 4 Al at 3.05 Å and 4 La at 3.38 Å [distorted cuboctahedron]", "Al3": "3 Pt (1 at 2.50 and 2 at 2.66 Å), 2 Mg at 2.66 Å and 4 La at 3.30 Å"}, "lowest_mixture_of_other_formulas": [{"formula": "La3Pt4Al4", "space_group": "Immm", "share_of_atoms": 0.393, "formation_energy_eV_per_atom": -1.185, "structure_is_from": "Alexandria"}, {"formula": "LaPtAl2", "space_group": "Cmcm", "share_of_atoms": 0.343, "formation_energy_eV_per_atom": -1.019, "structure_is_by_analogy": true}, {"formula": "Mg2PtAl", "space_group": "P6_3/mmc", "share_of_atoms": 0.2, "formation_energy_eV_per_atom": -0.759, "structure_is_from": "OQMD"}, {"formula": "LaPt3Al5", "space_group": "Pnma", "share_of_atoms": 0.064, "formation_energy_eV_per_atom": -1.117, "structure_is_by_analogy": true}], "energy_above_that_mixture_meV_per_atom": 54}, "structure": {"cell": {"a": 4.318, "c": 10.861}, "sites": [["La", "2g", 0, 0.5, 0.2601], ["Mg", "1a", 0, 0, 0], ["Pt", "1b", 0.5, 0.5, 0], ["Pt", "2g", 0, 0.5, 0.6258], ["Al", "1c", 0.5, 0.5, 0.5], ["Al", "1d", 0, 0, 0.5], ["Al", "2g", 0, 0.5, 0.8563]], "relaxed_in": "r²SCAN", "before_relaxation": {"source": "a calculated one from the Alexandria database", "space_group": "P-4m2", "cell": {"a": 4.316, "c": 10.972}, "sites": [["La", "2g", 0, 0.5, 0.2622], ["Mg", "1a", 0, 0, 0], ["Pt", "1b", 0.5, 0.5, 0], ["Pt", "2g", 0, 0.5, 0.627], ["Al", "1c", 0.5, 0.5, 0.5], ["Al", "1d", 0, 0, 0.5], ["Al", "2g", 0, 0.5, 0.8561]]}}, "notes_on_the_results": {"notes": ["No lower state came from starting with parallel or opposed spins."]}, "run_times": {"relaxation_and_ground_state": ["The learned potential PET-MAD, first guess at the structure, which DFT may not use (10 atoms): 12 s on 4 vCPUs (Intel Xeon).", "r²SCAN single point, 8 runs (10 atoms): from 10 s (196 k-points, light settings) to 27 s (192 k-points, spin-polarised, light settings) on 4 vCPUs (AMD EPYC), summing to 2.5 min.", "r²SCAN single point, 4 runs (20 atoms, spin-polarised, light settings): from 17 s (98 k-points) to 33 s (96 k-points) on 16 vCPUs (AMD EPYC), summing to 89 s.", "r²SCAN relaxation (10 atoms, 196 k-points, 5 steps): 12 s on 16 vCPUs (AMD EPYC).", "r²SCAN single point with band energies (10 atoms, 256 k-points, bands at 121 k-points): 10 s on 16 vCPUs (AMD EPYC).", "r²SCAN single point with density of states (10 atoms, 147 k-points, 1,176-point k-mesh for the density of states): 9 s on 16 vCPUs (AMD EPYC).", "r²SCAN+SOC single point with density of states (10 atoms, 147 k-points, 1,176-point k-mesh for the density of states): 35 s on 16 vCPUs (AMD EPYC).", "Together these used 52 vCPU-minutes."]}}